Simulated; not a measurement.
{"formula": "Pu2Rh3P", "space_group": "R-3m", "property": "altermagnetism and spin splitting", "method": {"name": "r²SCAN", "program": "dft", "known_error": "Its classing of a given order agreed with a second analysis for all 137 antiferromagnets in our tests, so it is as sure as the calculated order and structure."}, "notes": ["These values belong to the calculated collinear order, which may well not be the real one, and another order would have others.", "The values leave out spin–orbit coupling.", "The remaining notes are on the crystal's structure and ground state.", "A partly filled 5f shell has several states in r²SCAN, and a calculation can end in one that is up to 0.1 eV per atom above the lowest, with another gap and another ranking of the magnetic orders. In our tests, r²SCAN's volumes for metals with moments on plutonium ran from 6% too small to 10% too large.", "The moments on plutonium are the spins alone, without the orbital moment, which opposes the spin and is usually as large or larger. The real moments on plutonium, and their order, may be quite different, and in many such metals they vanish. With five 5f electrons plutonium's real moment is about 1 μB at most, and with six it is zero, so a larger spin here doesn't mean a larger real moment.", "DFT can miss strong correlation in the 5f bands of plutonium, so the real states at the Fermi level may be quite different.", "r²SCAN can give a metal moments that are too large, or that the real one lacks, and can choose the wrong order."], "caution": "The crystal's structure or ground state is in some doubt; see the notes after the results.", "values": {"is_altermagnet": false, "largest_spin_moment_within_a_sphere_μB": 4.45}, "structure": {"cell": {"a": 5.564, "c": 11.353}, "sites": [["Pu", "6c", 0, 0, 0.3803], ["Rh", "9d", 0.5, 0, 0.5], ["P", "3a", 0, 0, 0]], "relaxed_in": "r²SCAN", "starting_structure": "a calculated one from the Alexandria database"}, "ground_state": {"method": "r²SCAN", "program": "dft", "energy_above_hull_meV_per_atom": 20, "magnetic_order": "antiferromagnetic"}, "notes_on_the_results": {"notes": ["In the calculated order, spins are opposed in all of the Pu–Pu pairs at 2.72 Å and in 1/3 at 3.38 Å. The real crystal's pattern can be another.", "It isn't an altermagnet, since a translation takes one spin's atoms to the other's, which makes the two spins' bands the same at every k-point. None of the orders that were searched is one.", "The remaining notes are on the crystal's structure and ground state.", "In its magnetic order, a distortion strains the crystal by up to 0.2%, which is averaged out in the structure that is given."]}}